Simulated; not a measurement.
{"formula": "BaTiP2S8", "space_group": "P-3", "property": "band gap", "method": {"name": "HSE06, without phonons or spin–orbit coupling, but for the values that name the coupling", "program": "dft", "known_error": "In our tests on 150 semiconductors to which it gave 1 to 4 eV, HSE06 missed the measured gap by 0.3 eV on average, and was up to about 1 eV too narrow in ionic ones."}, "notes": ["HSE06's band edges were sought on its k-mesh, at points where the ground state's bands lie at or near their edges, and where its own levels pointed to a narrower gap. So a place that symmetry doesn't fix is usually taken from those bands, and is only rough.", "Coordinates of k are in the reciprocal axes of the conventional cell."], "values": {"band_gap_eV": 1.56, "gap_type": "indirect", "valence_top_at": "near k = (0.33, 0.33, 0.17)", "conduction_bottom_at": "near k = (0.48, −0.11, 0.24)", "least_direct_gap_eV": 1.69, "least_direct_gap_at": "near k = (0.36, 0.27, 0.16)", "band_gap_with_spin_orbit_eV": 1.56}, "structure": {"cell": {"a": 5.967, "c": 8.64}, "sites": [["Ba", "1a", 0, 0, 0], ["Ti", "1b", 0, 0, 0.5], ["P", "2d", "1/3", "2/3", 0.2654], ["S", "2d", "1/3", "2/3", 0.0348], ["S", "6g", 0.0023, 0.3305, 0.3336]], "relaxed_in": "r²SCAN", "starting_structure": "a calculated one from the Alexandria database"}, "ground_state": {"method": "r²SCAN", "program": "dft", "energy_above_hull_meV_per_atom": 80, "band_gap_eV": 0.96, "magnetic_order": "none"}, "notes_on_the_results": {"notes": ["Spin–orbit coupling doesn't change the gap in r²SCAN on this structure, and so is taken not to change HSE06's."]}, "run_times": {"this_property": ["HSE06 single point with band energies (12 atoms, 72 k-points, bands at 3 k-points): 33 s on 16 vCPUs (AMD EPYC).", "r²SCAN+SOC single point with band energies (12 atoms, 72 k-points, with a search for the band edges over many further k-points): 9 s on 16 vCPUs (AMD EPYC).", "Together these used 11 vCPU-minutes.", "Of these, the runs added for a study of the band edges with spin–orbit coupling (methods run: r²SCAN+SOC) used 2.4 vCPU-minutes.", "A calculation may also rest on runs that weren't added for it."]}}